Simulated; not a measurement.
{"formula": "Rb2H2Se", "space_group": "C2/c", "property": "refractive index and optical absorption", "method": {"name": "r²SCAN+rVV10 by independent particles, moved to HSE06's gap, without excitons, local fields, phonons or spin–orbit coupling", "program": "dft", "known_error": "In our tests on 54 crystals with direct gaps over 1.2 eV, it missed the refractive index measured below the gap by 3% on average, while Abbe numbers were about a quarter too high, and absorption near the edge was often only half the measured."}, "notes": ["Coordinates of k are in the reciprocal axes of the conventional cell.", "The remaining notes are on the crystal's structure and ground state.", "The gap in r²SCAN+rVV10 is typically 20 to 30% too narrow, by our tests."], "structure": {"cell": {"a": 9.917, "b": 5.6, "c": 9.742, "beta": 111.01}, "sites": [["Rb", "8f", 0.127, 0.2312, 0.1276], ["H", "8f", 0.2223, 0.2972, 0.482], ["Se", "4e", 0, 0.7254, 0.25]], "relaxed_in": "r²SCAN+rVV10", "starting_structure": "a calculated one from the Alexandria database"}, "values": {"refractive_index_at_long_wavelengths": 1.84, "electronic_permittivity": 3.38, "refractive_index_at_589_nm": 1.91, "refractive_index_at_589_nm_by_polarisation": {"at 31° from c": 1.88, "along b": 1.93, "at 52° from a": 1.93}, "birefringence_at_long_wavelengths": 0.039, "birefringence_at_589_nm": 0.051, "abbe_number": 15, "onset_of_direct_absorption_at_1_per_μm_eV": 4.34, "onset_above_band_gap_eV": 0.24, "onset_of_direct_absorption_at_10_per_μm_eV": 4.49, "direct_absorption_at_589_nm_per_μm": 0, "efficiency_of_an_ideal_solar_cell_0.5_μm_thick_by_direct_absorption_percent": 0.0}, "ground_state": {"method": "r²SCAN+rVV10", "program": "dft", "energy_above_hull_meV_per_atom": 0, "magnetic_order": "none"}, "notes_on_the_results": {"notes": ["Every transition is moved up by 0.55 eV, which makes the least direct gap 4.27 eV, as in HSE06. The band gap in HSE06 is 4.10 eV, and without phonons nothing is absorbed between the two.", "The transition across r²SCAN+rVV10's least direct gap, at a point near k = (0.32, 0.21, 0.1), is weak: its Kane energy 2|p|²/m is 0.01 eV, as a mean over polarisations. The first transition at that point whose mean Kane energy is 1 eV or more lies 0.28 eV higher.", "The polarisations' onsets lie close together: their spread, from where one reaches 1 per μm to where all do, is 0.06 eV.", "Up to 11 eV, the mean ε₂, smoothed by 0.1 eV, has 5 peaks, of which the lowest in energy and the most prominent are 6.7 at 4.7 eV, 5.7 at 5.7 eV, 2.5 at 7.0 eV and 3.7 at 8.7 eV.", "The onsets share the error of HSE06's gap. In our tests on crystals other than halides to which it gave 4 to 6 eV, HSE06 missed 14 measured band gaps by 0.4 eV on average, nearly always too narrow, and 28 edges of absorption by as much, either way."]}, "run_times": {"this_property": ["HSE06 single point with band energies (10 atoms, 24 k-points, bands at 8 k-points): 12 s on 16 vCPUs (AMD EPYC).", "r²SCAN+rVV10 single point with independent-particle optics (10 atoms, 64 k-points, 83 bands, k·p interpolation between the k-points): 40 s on 4 vCPUs (Intel Xeon).", "r²SCAN+rVV10 single point with independent-particle optics (10 atoms, 64 k-points, 1 k-point for the optics, 24 empty bands): 21 s on 4 vCPUs (Intel Xeon).", "Together these used 7.3 vCPU-minutes."]}}